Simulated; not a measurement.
{"formula": "CaAgSi2", "space_group": "Pnma", "property": "Bader charges", "method": {"name": "r²SCAN, with Bader's analysis of the density", "program": "our DFT code", "known_error": "In our tests on over 100 crystals, our DFT code's and VASP's mean charges of an element differed by 0.01 e in the median, and by about 0.3 e at most, in perchlorates, where our DFT code's match a calculation with all the electrons."}, "notes": ["A Bader charge is not an oxidation state: in a salt it's usually smaller, and in an alloy it also counts how the atoms share the space.", "Our own script averages the atoms' charges, and gives any maximum of the density on a bond between two like atoms of a non-metal or metalloid to those atoms.", "Electrons between the atoms, as in an electride, count as an atom's unless the density has a maximum there."], "structure": {"cell": {"a": 6.856, "b": 4.272, "c": 10.939}, "sites": [["Ca", "4c", 0.1403, 0.25, 0.1396], ["Ag", "4c", 0.1494, 0.25, 0.4396], ["Si", "4c", 0.0309, 0.25, 0.662], ["Si", "4c", 0.184, 0.25, 0.8522]], "relaxed_in": "r²SCAN", "starting_structure": "a calculated one from the Alexandria database"}, "values": {"mean_charges_e": {"Ca": 1.41, "Ag": -0.37, "Si": -0.52}, "mean_basin_volumes_Å3": {"Ca": 14.1, "Ag": 21.7, "Si": 22.2}}, "ground_state": {"method": "r²SCAN", "program": "our DFT code", "energy_above_hull_meV_per_atom": 50, "magnetic_order": "none"}, "notes_on_the_results": {"notes": ["The remaining notes are on the crystal's structure and ground state.", "Another structure of this formula, one from Alexandria in space group Cmcm, lies 10 meV per atom below the crystal."]}, "run_times": {"this_property": ["Our DFT code, r²SCAN single point with Bader charges (16 atoms, 288 k-points): 17 s on 16 vCPUs (Intel Xeon)."]}}